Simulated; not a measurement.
{"formula": "Ta2P3Se8", "space_group": "Pbam", "property": "electric field gradients and quadrupole couplings", "method": {"name": "r²SCAN+rVV10", "program": "dft", "known_error": "In our tests on 74 crystals, 83 quadrupole couplings of various elements lay typically 10% from the measured ones, and within 25% four times in five, though small ones can be far off."}, "notes": ["The gradients are for atoms at rest. Vzz is the tensor's principal value of largest size. A coupling is the size of eQVzz/h, for the isotope's tabulated quadrupole moment Q (Stone, IAEA, INDC(NDS)-0833, 2021). A site's number counts its element's sites in the structure's order.", "Spin–orbit coupling is left out, which can move the gradients at and beside Ta. In our tests it moved some heavy elements' by next to nothing, and Bi's in Bi₂Se₃ by over half."], "structure": {"cell": {"a": 10.568, "b": 17.077, "c": 3.34}, "sites": [["Ta", "4g", 0.2212, 0.1047, 0], ["P", "2b", 0, 0, 0.5], ["P", "4h", 0.1248, 0.6847, 0.5], ["Se", "4g", 0.027, 0.6014, 0], ["Se", "4g", 0.2611, 0.2594, 0], ["Se", "4h", 0.0436, 0.1428, 0.5], ["Se", "4h", 0.2379, 0.9885, 0.5]], "relaxed_in": "r²SCAN+rVV10", "starting_structure": "a calculated one from the Alexandria database"}, "values": {"sites": {"Ta": {"Vzz_1e21_V_per_m2": 17.6, "asymmetry": 0.2, "Vzz_axis": "at 65° to its shortest bond (to Se)", "isotope": "181Ta", "quadrupole_coupling_size_MHz": 1345, "highest_NQR_line_MHz": 287}, "P1": {"Vzz_1e21_V_per_m2": -6.58, "asymmetry": 0.55}, "P2": {"Vzz_1e21_V_per_m2": -10.1, "asymmetry": 0.15}, "Se1": {"Vzz_1e21_V_per_m2": -15.6, "asymmetry": 0.7}, "Se2": {"Vzz_1e21_V_per_m2": -15.6, "asymmetry": 0.54}, "Se3": {"Vzz_1e21_V_per_m2": 14.2, "asymmetry": 0.6}, "Se4": {"Vzz_1e21_V_per_m2": 13.0, "asymmetry": 0.62}}}, "ground_state": {"method": "r²SCAN+rVV10", "program": "dft", "energy_above_hull_meV_per_atom": 119, "magnetic_order": "none"}, "notes_on_the_results": {"notes": ["By Löwdin's projections, Ta's d orbitals hold 3.85 electrons, and dxy + dx²−y² − (dxz + dyz)/2 − dz² is +0.18, with z along the axis of Vzz. These counts move charge from anions to cations, so they compare only between sites with like neighbours, and to about 0.03 electron. A positive imbalance makes Vzz more positive, but uneven p orbitals, which aren't counted, often outweigh it.", "At P1, P2, Se1, Se2, Se3 and Se4, a coarser mesh of k-points may change the gradient by up to a quarter, or by 0.04 × 10²¹ V/m² where it is small."]}, "run_times": {"this_property": ["r²SCAN+rVV10 single point with electric field gradients, 2 runs (26 atoms): 31 s (96 k-points) and 35 s (192 k-points) on 16 vCPUs.", "r²SCAN+rVV10 single point (26 atoms, 192 k-points): 33 s on 16 vCPUs (AMD EPYC).", "Together these used 26 vCPU-minutes."]}}